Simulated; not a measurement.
{"material": "A free film of β (C2/m) Ga2O3 with (010) faces, 10 layers of cations thick, with its lattice free, bare", "series": ["A free film of β (C2/m) Ga2O3 with (010) faces, 10 layers of cations thick, bare. What changes is the strain."], "method": "Plane-wave PAW DFT in VASP 6.6.1, with static nuclei and a 600 eV cutoff, on a neutral periodic film of Ga40O60 with 14 Å of vacuum and a dipole correction. It was cut from the crystal's r²SCAN+rVV10 structure (indexed on a cell of 12.246, 3.042 and 5.813 Å at 90.0°, 103.8° and 90.0°), with a face of 5.813 × 12.242 Å at 76.3°. Energies are on a 3×1 k-mesh that is shifted off Γ. There is no vibrational energy, substrate or electrode. It began as the film that was found at that lattice with the help of the learned potential PET-MAD, whose search is in its own record, and r²SCAN+rVV10 then relaxed its atoms and its face's cell, with steps from PET-MAD. Areas are those before that, and its bonds are compared with the crystal's with that strain undone. Every atom was free, with no symmetry. The other functionals' values are single points on that structure and on its crystal's. By our own marks, a film keeps its phase if at most a twentieth of its middle layers' bonds break, as few are new, and as vectors they lie within 0.35 Å of the crystal's on average. A bond that moves by over 1.2 Å counts as broken.", "known_errors": ["r²SCAN+rVV10's bare surface energies, as means over Wulff shapes, against 17 measured on oxides, nearly all by calorimetry on powders: 28% off on average (our mark is 25%), and 7 are too large in size; the changes between them are 79% off (mark 50%), and 37 of 49 go the right way. This missed our marks. The measurements disagree too: monoclinic ZrO2 has 3.45 J/m² by its heat of solution (Radha et al., 2009), and 1.93 by that of adsorbing water (Drazin and Castro, 2015).", "r²SCAN+rVV10's shifts of the outer atoms, against 18 from diffraction on TiO2, Al2O3, MgO and ZnO: 64% off on average (our mark is 40%), and 12 are too large in size; 16 of 18 have the right sign. This missed our marks.", "The crystals' ionisation energies in HSE06, one-shot or self-consistent, against 9 from photoemission on oxides and GaN: 7% off on average (our mark is 10%), and 3 are too large in size; the changes between them are 71% off (mark 50%), and 24 of 27 go the right way. This missed our marks.", "A search with twice the effort, from another seed, found a lower form, by over 0.02 J/m², in 0 of 40 bare films that keep their phase. The largest gain was 0.00 J/m², or 0% of their mean surface energy.", "The records give the forms so found, but a film with no such start may have missed as much.", "In PBEsol, Quantum ESPRESSO's energies for each area differ from VASP's by 1.1% on average, in 82 of our bare films.", "On average over the 11 of our bare Ga2O3 films that had both, one-shot HSE06 differs from self-consistent HSE06 by 0.3% in the energy for each area, +0.09 eV (+1.2%) in the ionisation energy and +0.02 eV (+0.5%) in the gap."], "thickness_at_the_crystal's_density_nm": 1.52, "r²SCAN+rVV10_phase": "Of the 120 bonds that its middle has as cut, it has broken 0, and it has made 0 new. As vectors they lie 0.06 Å from the crystal's. The coordination there is 4.9. So it keeps its phase.", "energies": {"about": "The film's energy over that of its crystal, for the area of its two faces, so it's their mean.", "surface_energy_J_per_m2": {"r²SCAN+rVV10": 1.738, "r²SCAN": 1.495, "PBEsol": 1.33, "LDA": 1.563, "spread_as_percent_of_the_main_value": 23}, "the_compound's_usual_phase": "β (C2/m)", "the_film's_energy_over_that_phase's_crystal_meV_per_cation": {"r²SCAN+rVV10": 375.1, "r²SCAN": 322.6, "PBEsol": 286.9, "LDA": 337.2}}, "r²SCAN+rVV10_stress": {"principal_strains_percent": [1.37, -2.73], "energy_gained_by_freeing_the_lattice_meV_per_cation": 9.1}, "levels_eV": {"the_top's_vacuum_over_the_bottom's": {"r²SCAN+rVV10": 0.0, "r²SCAN": 0.0, "PBEsol": 0.0, "LDA": 0.0}}, "r²SCAN+rVV10_structure": {"about": "Coordinations are Hoppe's effective ones, with their weighted bond lengths. An anion's charge is Bader's, with its hydrogens'. A face's anions are those down to 1.2 Å under its outer layer of cations.", "space_group_within_0.05_A": "P2/c", "its_cut_leaves_two_like_faces": true, "the_crystal": {"coordination": 4.9, "bond_A": 1.931, "bader_charge_e": 1.95, "anions": ["4 O on 3 cations at 1.89 Å, -1.30 e", "2 O on 4 cations at 2.01 Å, -1.30 e"]}, "layers_of_cations_from_the_top": {"coordination": [4.3, 4.5, 4.8, 4.9, 4.9, 4.9, 4.9, 4.8, 4.5, 4.3], "bond_A": [1.916, 1.895, 1.927, 1.927, 1.927, 1.927, 1.927, 1.927, 1.895, 1.916], "bader_charge_e": [1.89, 1.92, 1.96, 1.96, 1.96, 1.96, 1.96, 1.96, 1.92, 1.89]}, "spacings_between_them_A": [1.755, 1.483, 1.563, 1.512, 1.545, 1.512, 1.563, 1.483, 1.755], "their_changes_from_the_crystal's_percent": [15.4, -2.5, 2.7, -0.6, 1.6, -0.6, 2.7, -2.5, 15.4], "each_face's_anions_and_any_foreign_ones_inside": {"top": ["2 O on 2 cations at 1.83 Å, -1.19 e", "4 O on 3 cations at 1.92 Å, -1.27 e"], "bottom": ["2 O on 2 cations at 1.83 Å, -1.19 e", "4 O on 3 cations at 1.92 Å, -1.27 e"]}, "cell_A": [[5.887, -0.038, 0.0], [2.857, 11.563, 0.0], [0.0, 0.0, 30.7]], "fractional_positions": {"O": "0.9791 0.1533 0.7728; 0.0286 0.8463 0.7727; 0.1518 0.3459 0.7226; 0.8529 0.6543 0.7226; 0.7565 0.9906 0.7226; 0.2501 0.0092 0.7225; 0.3917 0.1783 0.6765; 0.6137 0.8220 0.6763; 0.7539 0.4935 0.6756; 0.2503 0.5067 0.6755; 0.9266 0.1805 0.6726; 0.0787 0.8194 0.6725; 0.7430 0.0070 0.6259; 0.2617 0.9932 0.6259; 0.4524 0.6668 0.6233; 0.5520 0.3333 0.6233; 0.1094 0.3283 0.6228; 0.8948 0.6717 0.6228; 0.3861 0.1716 0.5752; 0.6180 0.8286 0.5751; 0.7612 0.4921 0.5751; 0.2432 0.5081 0.5751; 0.0603 0.8327 0.5746; 0.9436 0.1674 0.5746; 0.7418 0.0073 0.5253; 0.2622 0.9928 0.5252; 0.1145 0.3285 0.5246; 0.8898 0.6716 0.5246; 0.4477 0.6681 0.5244; 0.5564 0.3321 0.5244; 0.9476 0.1681 0.4756; 0.0563 0.8321 0.4756; 0.3897 0.1716 0.4754; 0.6143 0.8285 0.4754; 0.7621 0.4928 0.4748; 0.2417 0.5073 0.4747; 0.4433 0.6675 0.4255; 0.5601 0.3327 0.4254; 0.7429 0.0081 0.4249; 0.2609 0.9921 0.4249; 0.1177 0.3286 0.4249; 0.8857 0.6716 0.4249; 0.3944 0.1718 0.3772; 0.6089 0.8284 0.3772; 0.9520 0.1668 0.3768; 0.0515 0.8334 0.3767; 0.7612 0.4932 0.3741; 0.2425 0.5070 0.3741; 0.5783 0.3195 0.3275; 0.4261 0.6805 0.3274; 0.7497 0.0068 0.3245; 0.2534 0.9936 0.3244; 0.1132 0.3220 0.3237; 0.8912 0.6783 0.3235; 0.7496 0.5092 0.2775; 0.2561 0.4906 0.2774; 0.6511 0.8460 0.2774; 0.3522 0.1544 0.2774; 0.5282 0.3464 0.2273; 0.4786 0.6533 0.2272", "Ga": "0.0037 0.9998 0.7628; 0.8783 0.8192 0.7231; 0.1284 0.1806 0.7230; 0.0021 0.5001 0.7141; 0.7042 0.0911 0.6782; 0.3012 0.9088 0.6780; 0.6724 0.6580 0.6691; 0.3320 0.3422 0.6691; 0.7947 0.4044 0.6259; 0.2095 0.5958 0.6259; 0.8548 0.8439 0.6247; 0.1491 0.1562 0.6247; 0.7009 0.0942 0.5758; 0.3030 0.9059 0.5757; 0.3417 0.3430 0.5731; 0.6626 0.6571 0.5731; 0.8463 0.8428 0.5255; 0.1579 0.1573 0.5255; 0.7991 0.4051 0.5249; 0.2052 0.5949 0.5249; 0.7052 0.0949 0.4752; 0.2990 0.9051 0.4751; 0.6577 0.6573 0.4745; 0.3462 0.3429 0.4745; 0.1623 0.1571 0.4269; 0.8413 0.8431 0.4269; 0.8027 0.4059 0.4243; 0.2006 0.5942 0.4242; 0.6486 0.6563 0.3753; 0.3544 0.3439 0.3753; 0.7091 0.0959 0.3741; 0.2942 0.9045 0.3741; 0.1718 0.1581 0.3309; 0.8314 0.8423 0.3309; 0.8006 0.4088 0.3220; 0.2036 0.5912 0.3218; 0.5016 0.0001 0.2859; 0.6278 0.6806 0.2770; 0.3778 0.3193 0.2769; 0.5033 0.4999 0.2372"}}, "run_times": ["a crystal's r²SCAN+rVV10 relaxation in VASP, with steps from PET-MAD (10 atoms): 616 s on 16 vCPUs (AMD EPYC).", "a search of the faces with the learned potential PET-MAD, 5 runs (100 atoms): 266 to 1,573 s each on 16 vCPUs (AMD EPYC, Intel Xeon).", "a film's r²SCAN+rVV10 relaxation in VASP, with steps from PET-MAD, 9 runs (100 atoms): 1,239 to 4,876 s each on 32 vCPUs (AMD EPYC, Intel Xeon).", "relaxations with the learned potential PET-MAD, 4 runs (100 atoms): 37 to 71 s each on 8 vCPUs (AMD EPYC, Intel Xeon).", "a film's single points in VASP, in r²SCAN+rVV10, r²SCAN, PBEsol and the LDA, with Bader's charges by critic2 (100 atoms): 6,398 s on 32 vCPUs (Intel Xeon).", "a crystal's single points in VASP, in r²SCAN+rVV10, r²SCAN, PBEsol and the LDA, with Bader's charges by critic2 (10 atoms): 716 s on 8 vCPUs (AMD EPYC).", "a crystal's single points in VASP, in r²SCAN+rVV10, r²SCAN, PBEsol and the LDA, with Bader's charges by critic2 (10 atoms): 281 s on 16 vCPUs (Intel Xeon).", "a crystal's one-shot HSE06 single point in VASP, after one in r²SCAN+rVV10, 2 runs (10 atoms): 464 to 1,780 s each on 16 vCPUs (AMD EPYC)."]}